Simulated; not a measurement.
{"title": "Diffusion of V through TaB₂, by Ta vacancies", "series": ["Guests in TaB₂, on the Ta site", "V in conducting borides, oxides and phosphides, on a metal's site"], "method": "Plane-wave PAW DFT in our DFT code, in a neutral periodic cell of the ideal crystal, of fixed size, at 0 K, with no zero-point energy or spin–orbit coupling. The learned potential PET-OMat-S 1.0 proposed starting structures, and gives none of the values. r²SCAN relaxed them with quicker settings: a 2×2×2 k-mesh, a smearing of 0.2 eV, coarser grids, larger cores for a host's late metals, and plane waves that fade out around 390 eV. r²SCAN's energies are single points at those structures, on a 6×6×5 mesh (interpolated from a coarser one) with that cutoff at 390 eV and a search for lower electronic and magnetic states, and are extrapolated from a smearing of 0.1 eV to none. PBEsol, RPBE and optB86b-vdW gave single points on the coarse mesh, with spin only where r²SCAN has moments and with those structures stretched to each one's own lattice, and take r²SCAN's correction for the mesh. Tantalum has 13 valence electrons.", "search": "The potential found 8 forms and tried 41 paths between them. r²SCAN then made 9 relaxations, screened the saddles that could matter by single points, and made 3 climbing-image elastic bands, from bent starts. No saddle's vibrations were calculated. The search allows one vacancy, within 5.6 Å of the guest, and at most one host atom on a wrong site, so it leaves out clusters of vacancies. This is diffusion through the perfect lattice, while in a real film grain boundaries are often much faster.", "definitions": "The migration barrier is the highest saddle of the lowest path found on which the guest can travel without end, over the defect's lowest form. The pair has to travel as a whole, so the vacancy must also get round the guest, or leave it and come back. A binding energy is positive where the two attract. The activation energies are the highest saddle over the lone guest on its site, with and without the cost of making the vacancy, and hold at low temperature while few guests are paired. But where a vacancy costs less than the binding energy, most guests on these sites are paired in equilibrium, so the one with equilibrium vacancies counts from the pair, and equals the migration barrier. Clusters aren't allowed for. A guest that prefers another sort of site has to pay that difference too. A removed host atom joins its own pure element (body-centred cubic Ta; α-rhombohedral B), so energies for different sites aren't for one equilibrium. A relaxation volume is by how much the defect would swell the crystal at a fixed shape (which the bulk modulus also assumes), and directions are on the conventional cell's three axes.", "known_errors": "Against measurements, the main method's activation energies with equilibrium vacancies, taken at a pure element's chemical potential or midway between the two and not at these records' narrower limits, were 51% off on average (2.25 eV, and at worst 101% too high, for Mo in MoSi₂) for 10 cases in TiC, ZrC, NbC, NiAl, MoSi₂, TiSi₂, CoSi₂ and TiN, and 9 were too high. That misses our mark for the values. The other functionals erred alike. The cell's size and the search's limits explain a part. The rest, which wasn't tested, is probably that real samples are off stoichiometry, and diffuse by clusters of defects or along boundaries. So diffusion in a real film may be many decades faster. The barrier wasn't checked apart from the other terms. In tests, a final mesh 1.6 times as dense moved 9 barriers by 0.01 eV on average (0.4% of their size, and 0.03 eV at most), and 21 vacancies' formation energies by 0.03 eV on average (1.4% of their size, and 0.13 eV at most). Cells of twice the size moved 14 barriers by 0.09 eV on average (3.0% of their size, and 0.39 eV at most), and 12 vacancies' formation energies by 0.07 eV on average (2.3% of their size, and 0.29 eV at most). VASP in our DFT code's place moved 7 barriers by 0.01 eV on average (0.3% of their size, and 0.02 eV at most), and 4 vacancies' formation energies by 0.01 eV on average (0.3% of their size, and 0.02 eV at most). The search can miss a lower path or form. Of 53 routes that a test searched again, twice as hard and with other potentials, 4 ended with a saddle or a resting form over 0.1 eV lower, and 2 with one that much higher, by up to 23% of the barrier. Binding energies are less sure in proportion. The denser mesh moved 7 of them by 0.03 eV on average (9% of their size, and 0.06 eV at most), and the larger cells moved 10 by 0.04 eV (10%, and 0.14 eV at most).", "host": {"name": "TaB₂", "structure": "AlB₂ type", "space_group": "P6/mmm (191)", "r²SCAN lattice constants, Å": [3.09, 3.09, 3.304], "r²SCAN bulk modulus, GPa": 315, "supercell": "192 sites, at least 12.36 Å from their images", "formation energy, eV per atom": {"r²SCAN": -0.68, "PBEsol": -0.71, "RPBE": -0.63, "optB86b-vdW": -0.66}, "r²SCAN mean Bader charges, e": {"Ta": 1.53, "B": -0.76}}, "values": {"migration barrier, eV": {"r²SCAN": 5.71, "PBEsol": 5.93, "RPBE": 5.42, "optB86b-vdW": 5.53}, "vacancy's formation energy, eV": {"against pure Ta": {"r²SCAN": 0.17, "PBEsol": 0.76, "RPBE": 0.18, "optB86b-vdW": 0.42}}, "binding energy of the lowest pair, eV": {"r²SCAN": -0.02, "PBEsol": -0.03, "RPBE": -0.03, "optB86b-vdW": -0.03}, "activation energy at a fixed concentration of vacancies, eV": {"r²SCAN": 5.74, "PBEsol": 5.95, "RPBE": 5.44, "optB86b-vdW": 5.56}, "r²SCAN binding energy of a pair 5.35 Å apart, eV": -0.02, "the path's highest hop that moves the guest": {"in which": "the guest moves 3.04 Å", "its top over the lowest pair, eV": {"r²SCAN": 4.02, "PBEsol": 4.42, "RPBE": 3.95, "optB86b-vdW": 4.15}}, "directions": "That barrier is for travel within the (0 0 1) plane or any equivalent. A vacancy that goes further than 5.6 Å from the guest wasn't tried, and might open more directions at that barrier.", "migration barrier in all three dimensions (an upper bound), eV": {"r²SCAN": 8.32, "PBEsol": 8.6, "RPBE": 7.79, "optB86b-vdW": 8.14}, "agreement": "r²SCAN, PBEsol, RPBE and optB86b-vdW put the migration barrier from 5.42 to 5.93 eV, a spread of 9% of r²SCAN's value."}, "rates": {"about": "Each is log₁₀ of a rate in s⁻¹, as ν exp(−E/kT) with that functional's energy. ν is 3.9 THz, the frequency in a sine-shaped well of the limiting hop's r²SCAN height, length and mass. That leaves out the entropy and the number of equivalent hops, which can add two or more decades, and an error of 0.1 eV is 0.75 decades at 400 °C.", "one pair's passages over the highest saddle": {"100 °C": {"r²SCAN": -64.6, "PBEsol": -67.5, "RPBE": -60.6, "optB86b-vdW": -62.2}, "400 °C": {"r²SCAN": -30.2, "PBEsol": -31.8, "RPBE": -28.0, "optB86b-vdW": -28.8}, "800 °C": {"r²SCAN": -14.2, "PBEsol": -15.2, "RPBE": -12.8, "optB86b-vdW": -13.4}}}, "the lowest form, in r²SCAN": {"form": "The guest is on a site of Ta, 0.0 Å from its centre. Empty site: Ta (5.4 Å from the guest).", "guest's nearest atoms' distances, Å": {"B": [2.4, 2.4, 2.4, 2.4, 2.4, 2.4, 2.4, 2.4, 2.4, 2.4, 2.41, 2.41], "Ta": [3.09, 3.09, 3.09, 3.09, 3.1, 3.1]}, "guest's Bader charge, e": 1.26, "guest's Bader volume, Å³": 8.7, "guest's moment, μB": 1.2, "relaxation volume, Å³": -7.0, "guest's moment in the other methods, μB": {"PBEsol": 0.0, "RPBE": 0.65, "optB86b-vdW": 0.19}, "atoms around the guest (x y z from it, Å)": "B 0.00 1.76 1.63; B 1.53 0.88 1.63; B -1.53 0.88 1.63; B 0.00 1.76 -1.63; B 1.53 0.88 -1.63; B -1.53 0.88 -1.63; B 1.52 -0.88 1.63; B -1.52 -0.89 1.63; B 1.52 -0.89 -1.64; B -1.52 -0.89 -1.64; B 0.00 -1.78 1.63; B 0.00 -1.78 -1.63; Ta 3.09 0.00 0.00; Ta -3.09 0.00 0.00; Ta -1.55 2.67 0.00; Ta 1.55 2.67 0.00; Ta -1.54 -2.69 0.00; Ta 1.54 -2.69 0.00; Ta 0.00 -0.01 3.32; Ta 0.00 -0.01 -3.33"}, "the highest saddle, in r²SCAN": {"on a hop in which": "an atom of Ta moves 3.06 Å", "that atom's nearest atoms' distances, Å": {"B": [2.08, 2.08, 2.29, 2.29, 2.46, 2.46, 2.47, 2.47], "V": [2.49]}, "guest's nearest atoms' distances, Å": {"B": [2.2, 2.2, 2.28, 2.29, 2.3, 2.3, 2.51, 2.52, 2.53, 2.53], "Ta": [2.49, 2.84, 2.85]}, "guest's Bader charge, e": 1.09, "guest's Bader volume, Å³": 8.6, "guest's moment, μB": 0.0, "relaxation volume, Å³": 0.5, "atoms around the guest (x y z from it, Å)": "B -1.25 0.71 -1.66; B -1.25 0.71 1.66; B 0.30 1.56 -1.64; B 0.30 1.56 1.64; B -1.21 -1.05 -1.64; B -1.21 -1.05 1.64; Ta 2.15 -1.25 0.00; B 1.85 0.61 -1.59; B 1.85 0.61 1.59; B 0.39 -1.92 -1.59; B 0.39 -1.92 1.59; Ta -1.28 2.53 0.00; Ta -2.84 -0.17 0.00; B 1.86 -1.09 -2.05; B 1.86 -1.09 2.05; Ta 1.85 2.43 0.00; Ta -1.18 -2.82 0.00; Ta 0.28 -0.17 -3.39; Ta 0.28 -0.17 3.39"}, "path": {"about": "Energies here are r²SCAN's with the quicker settings, over form A, which is the lowest with the final ones. These hops can be repeated without end, and each round advances the guest by 1.55 Å along [1 0 0] on average.", "forms": {"A": {"energy, eV": 0.0, "form": "The guest is on a site of Ta, 0.0 Å from its centre. Empty site: Ta (5.4 Å from the guest)."}, "B": {"energy, eV": 0.18, "form": "The guest is on a site of Ta, 0.03 Å from its centre. Empty site: Ta (3.1 Å from the guest)."}}, "hops": [{"from": "B", "to": "B", "in which": "an atom of Ta moves 3.06 Å", "top, eV": 5.63}, {"from": "B", "to": "B", "in which": "the guest moves 3.04 Å", "top, eV": 3.94}]}, "notes_on_the_results": {"doubts": ["In r²SCAN this ideal crystal would gain by forming vacancies at any chemical potentials, so a real one probably differs from it, and nothing is given for an equilibrium."]}, "run_times": ["r²SCAN relaxation of the perfect supercell, in our DFT code (192 atoms): 106 s on 16 vCPUs (AMD EPYC).", "r²SCAN single points at the full cutoff, on the fine mesh with a search for lower electronic states, and on the coarse mesh, in our DFT code, 2 runs (191 to 192 atoms): 726 to 793 s each on 16 vCPUs (AMD EPYC).", "single points in PBEsol, RPBE, optB86b-vdW, in our DFT code, 2 runs (191 to 192 atoms): 202 to 213 s each on 8 vCPUs (AMD EPYC).", "relaxations of a reference crystal or molecule in each functional, in our DFT code, 8 runs (1 to 36 atoms): 5 to 49 s each on 8 vCPUs (AMD EPYC).", "a search for forms and paths with the learned potential PET-OMat-S 1.0, which only proposes structures (191 atoms): 902 s on 8 vCPUs (Intel Xeon).", "a stretch of the search for the lowest path, which is many r²SCAN relaxations and elastic bands, in our DFT code (191 atoms): 250 s on one H100.", "r²SCAN single points at the full cutoff, on the fine mesh with a search for lower electronic states, and on the coarse mesh, in our DFT code, 6 runs (191 to 192 atoms): 27 to 43 s each on one H100.", "single points in PBEsol, RPBE, optB86b-vdW, in our DFT code, 2 runs (191 to 192 atoms): 31 to 106 s each on one H100.", "a search for single sites' forms with the learned potential PET-OMat-S 1.0, which only proposes structures, 2 runs (191 to 192 atoms): 69 to 785 s each on 4 vCPUs (AMD EPYC).", "r²SCAN relaxations of one site, in our DFT code, 2 runs (191 to 192 atoms): 107 to 470 s each on 8 vCPUs (AMD EPYC, AMD EPYC 9755)."]}